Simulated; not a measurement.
{"formula": "NaTl3Nb4O9(PO4)2", "space_group": "Ama2", "property": "effective masses", "method": {"name": "r²SCAN without spin–orbit coupling or phonons, as the bare bands' conductivity masses, averaged over each edge's carriers at 300 K", "program": "The DFT code and BoltzTraP2 26.3.1", "known_error": "We have no test on bands as narrow as its holes', whose masses depend strongly on the functional, and whose real carriers often hop as small polarons, while in our tests the electrons' masses of 12 semiconductors were 8% off HSE06's."}, "notes": ["A carrier's mass is the harmonic mean over directions.", "The distance to the next band is the least at one k-point, among the states within 0.1 eV of the edge.", "A density-of-states mass gives the effective density of states at 300 K, and can lie under the conductivity mass where a band isn't parabolic.", "The remaining notes are on the crystal's structure and ground state.", "The gap in r²SCAN is typically 20 to 30% too narrow, by our tests."], "values": {"electron_mass_mₑ": 1.6, "electron_masses_by_direction_mₑ": {"along b": 1.3, "along c": 1.5, "along a": 2.1}, "electron_density_of_states_mass_mₑ": 1.5, "effective_density_of_conduction_states_at_300_K_per_cm3": 4.6e+19, "conduction_bottom_at": "Γ", "distance_to_the_next_conduction_band_eV": 0.06, "hole_mass_mₑ": 9.3, "hole_masses_by_direction_mₑ": {"along a": 6.2, "along b": 10, "along c": 16}, "hole_density_of_states_mass_mₑ": 7.9, "effective_density_of_valence_states_at_300_K_per_cm3": 5.6e+20, "valence_top_at": "Γ", "distance_to_the_next_valence_band_eV": 0.0}, "structure": {"cell": {"a": 7.363, "b": 21.387, "c": 9.911}, "sites": [["Na", "4a", 0, 0, -0.0011], ["Tl", "4b", 0.25, 0.0282, 0.2905], ["Tl", "4b", 0.25, 0.1986, 0.1163], ["Tl", "4b", 0.25, 0.3606, 0.3025], ["Nb", "4a", 0, 0, 0.629], ["Nb", "4b", 0.25, 0.2366, 0.721], ["Nb", "8c", -0.0004, 0.3463, 0.9391], ["P", "4b", 0.25, 0.0876, 0.8575], ["P", "4b", 0.25, 0.385, 0.6631], ["O", "4b", 0.25, 0.0747, 0.0077], ["O", "4b", 0.25, 0.1501, 0.3647], ["O", "4b", 0.25, 0.1594, 0.8338], ["O", "4b", 0.25, 0.3157, 0.6099], ["O", "4b", 0.25, 0.3541, 0.9931], ["O", "4b", 0.25, 0.4297, 0.5447], ["O", "4b", 0.25, 0.4718, 0.1584], ["O", "8c", 0.0427, 0.065, 0.5048], ["O", "8c", 0.0618, 0.2723, 0.8298], ["O", "8c", 0.0672, 0.1972, 0.5945], ["O", "8c", 0.0751, 0.0613, 0.7927], ["O", "8c", 0.0785, 0.3934, 0.7516]], "relaxed_in": "r²SCAN", "starting_structure": "a measured one from the Crystallography Open Database"}, "ground_state": {"method": "r²SCAN", "program": "dft", "energy_above_hull_meV_per_atom": 0, "magnetic_order": "none"}, "run_times": {"this_property": ["r²SCAN single point with band energies, 7 runs (54 atoms, 16 k-points): from 16 s (bands at 1 k-point) to 6.2 min (bands at 320 k-points) on 16 vCPUs (AMD EPYC), summing to 19 min.", "BoltzTraP2, band interpolation and Boltzmann transport (54 atoms, 15 bands, 373 irreducible k-points): 10 s on 4 vCPUs (Intel Xeon).", "Together these used 5.1 vCPU-hours."]}}